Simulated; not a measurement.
{"formula": "Rb3Fe2Cl8", "space_group": "C2/m", "property": "relaxed structure and formation energy", "method": {"name": "r²SCAN+U+rVV10 (U = 2.5 eV on Fe)", "program": "dft", "known_error": "On oxides and halides with a U in our tests, it missed measured formation enthalpies by 0.03 eV per atom and volumes by 2% on average. Its competing phases and elements may have used any of our builds. Put on one zero, their energies agreed within 0.13 meV per atom in nine of ten, but about one magnetic run in fifty ended in another state."}, "notes": ["A learned potential took the relaxation's first steps, and DFT finished it. No distortion of lower symmetry was looked for, except any that an order of spins or orbitals brings, so the crystal may be unstable against one.", "The hull is built from a list of measured and predicted phases of these elements, in the same method. Most of those were relaxed by a learned potential and then loosely by DFT, which in a few left the potential's cell as it was.", "The energies of the metals with a U, and of O₂, F₂ and Cl₂, each have a shift that is fitted to measured formation enthalpies.", "The states at the Fermi level are averaged over about 0.1 eV.", "A label such as Rb1 counts that element's sites, in the structure's order.", "The formation energy is relative to bcc Rb, Fe's fitted energy and Cl₂'s fitted energy.", "r²SCAN+U+rVV10 can choose the wrong magnetic order, or give one to a crystal that really has none.", "With a U, an order of the d orbitals can distort a crystal far more than it really does."], "caution": "Some of these results are doubtful; see the notes after them.", "structure": {"cell": {"a": 12.283, "b": 7.041, "c": 9.761, "beta": 114.08}, "sites": [["Rb", "2a", 0, 0, 0], ["Rb", "4i", 0.2047, 0, 0.6143], ["Fe", "4i", 0.4075, 0, 0.2208], ["Cl", "4i", 0.2632, 0, 0.3068], ["Cl", "4i", 0.3237, 0, 0.9688], ["Cl", "8j", 0.0237, 0.2439, 0.3128]], "relaxed_in": "r²SCAN+U+rVV10 (U = 2.5 eV on Fe)", "before_relaxation": {"source": "a calculated one from the Alexandria database", "space_group": "R-3m", "cell": {"a": 7.283, "c": 27.395}, "sites": [["Rb", "3a", 0, 0, 0], ["Rb", "6c", 0, 0, 0.2064], ["Fe", "6c", 0, 0, 0.4075], ["Cl", "6c", 0, 0, 0.3259], ["Cl", "18h", 0.1654, 0.8346, 0.1022]]}}, "values": {"formation_energy_eV_per_atom": -1.659, "energy_above_hull_meV_per_atom": 41, "band_gap_eV": 0.0, "states_at_fermi_level_per_eV_per_atom": 0.74, "unenhanced_sommerfeld_coefficient_mJ_per_K2_per_mol_of_atoms": 1.74, "density_g_per_cm3": 2.81, "volume_Å3_per_atom": 29.64, "magnetic_order": "antiferromagnetic", "kind_of_order_is_decided_in_this_method": false, "net_moment_μB_per_formula_unit": 0.0, "dimensions_of_bonding": 3, "is_polar": false, "nearest_neighbours_Å": {"Fe–Cl": 2.25, "Rb–Cl": 3.16}, "neighbours": {"Rb1": "12 Cl (6 at 3.39 to 3.41 and 6 at 4.08 to 4.11 Å) [distorted RbCl₁₂ icosahedron]", "Rb2": "10 Cl at 3.16 to 3.60 Å", "Fe": "4 Cl at 2.25 Å [FeCl₄ tetrahedron]", "Cl1": "1 Fe at 2.25 Å and 4 Rb (1 at 3.36, 1 at 3.39 and 2 at 3.59 Å)", "Cl2": "1 Fe at 2.25 Å and 4 Rb (1 at 3.16, 2 at 4.08 and 1 at 4.11 Å)", "Cl3": "1 Fe at 2.25 Å and 4 Rb (1 at 3.35, 1 at 3.41 and 2 at 3.60 Å)"}, "lowest_mixture_of_other_formulas": [{"formula": "Rb3Fe2Cl9", "space_group": "P-3m1", "share_of_atoms": 0.538, "formation_energy_eV_per_atom": -1.632, "structure_is_from": "our own calculations"}, {"formula": "Rb2FeCl4", "space_group": "I4/mmm", "share_of_atoms": 0.269, "formation_energy_eV_per_atom": -1.847, "structure_is_by_analogy": true}, {"formula": "RbFeCl3", "space_group": "C2/c", "share_of_atoms": 0.192, "formation_energy_eV_per_atom": -1.681, "structure_is_from": "the Materials Project"}], "energy_above_that_mixture_meV_per_atom": 41}, "notes_on_the_results": {"notes": ["The crystal's relaxation began in space group R-3m with 13 atoms in the primitive cell, and didn't keep that symmetry.", "Another structure of this formula, one from Alexandria in space group R-3m, is level with the crystal, and has nearly the same volume.", "The magnetic order is undecided, since the lowest states are too close to rank with confidence.", "Occupations of the d shells' natural orbitals, out of 1 for each spin, with U = 2.5 eV on Fe: Fe, majority 1.00 × 5 and minority 0.59, 0.16, 0.15, 0.12, 0.08.", "The electrons with a U may settle in several states, and this is the lowest that a search found in this cell. The orbitals with a U have less symmetry than the starting structure, and the atoms were free to follow.", "Its Fermi level lies less than 0.1 eV above a gap of about 1.6 eV, with 2 electrons between them for every 26 atoms, and less than 0.1 eV below a gap of about 1.6 eV, with 2 holes between them for every 26 atoms.", "The crystal comes out as a metal with its U, which suits insulators: a U favours moments, and an order of charges or orbitals that would open a gap can be missed."]}, "run_times": {"relaxation_and_ground_state": ["The learned potential PET-OMat, first guess at the structure, which DFT may not use (13 atoms): 8 s on 4 vCPUs (AMD EPYC).", "r²SCAN+U+rVV10 single point, 2 runs (13 atoms, 25 k-points, spin-polarised): 60 s to 2.1 min each on 4 vCPUs.", "r²SCAN+U+rVV10 search for the lowest filling of the orbitals, 3 runs (spin-polarised, light settings): from 58 s (26 atoms, 4 k-points) to 4.8 min (13 atoms, 9 k-points) on 4 vCPUs (Intel Xeon), summing to 11 min.", "r²SCAN+U+rVV10 single point, 6 runs (13 atoms): from 15 s to 37 s (both of those: 25 k-points, spin-polarised) on 4 vCPUs, summing to 1.9 min.", "r²SCAN+U+rVV10 single point, 17 runs (spin-polarised, light settings): from 6 s (13 atoms, 72 k-points) to 29 s (13 atoms, 96 k-points) on 16 vCPUs, summing to 4.0 min.", "r²SCAN+U+rVV10 relaxation, 5 runs (spin-polarised): from 20 s (13 atoms, 108 k-points, 6 steps) to 1.7 min (26 atoms, 120 k-points, 2 steps) on 16 vCPUs, summing to 4.3 min.", "r²SCAN+U+rVV10 single point with band energies (26 atoms, 120 k-points, bands at 214 k-points, spin-polarised): 2.7 min on 16 vCPUs (Intel Xeon).", "Together these used 4.0 vCPU-hours."]}}